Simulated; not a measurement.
{"formula": "TlFe2AuCl8", "space_group": "P-1", "property": "effective masses", "method": {"name": "r²SCAN+U+rVV10 without spin–orbit coupling or phonons, as the bare bands' conductivity masses, averaged over each edge's carriers at 300 K", "program": "The DFT code and BoltzTraP2 26.3.1"}, "notes": ["A carrier's mass is the harmonic mean over directions.", "The distance to the next band is the least at one k-point, among the states within 0.1 eV of the edge.", "Spin–orbit coupling on its heavy atoms can change the masses markedly.", "The moments are held in their order, which a real crystal may have lost at 300 K. Another order, even of nearly the same energy, can halve or double a heavy mass.", "Values are capped at 50 mₑ. A heavier mass is only rough, and the interpolation's noise can make it far too light.", "These masses can depend strongly on the U, and with the same U two codes differed by a quarter in one of our tests. Real carriers in such a crystal may hop as small polarons, which are left out.", "The remaining notes are on the crystal's structure and ground state.", "In our tests on five chlorides and bromides, the gap in r²SCAN with a U was up to 1.5 eV too narrow.", "With spin–orbit coupling a gap in r²SCAN+U+rVV10 is usually too narrow, so it needn't be nearer the real one than the gap without.", "r²SCAN+U+rVV10 can choose the wrong magnetic order, or give one to a crystal that really has none."], "caution": "Some of these results are doubtful; see the notes after them.", "values": {"electron_mass_mₑ": 35, "electron_masses_by_direction_mₑ": {"at 14° from a": 22, "at 21° from [1−1−1]": 34, "at 11° from [01−1]": "over 50"}, "electron_density_of_states_mass_mₑ": 16, "effective_density_of_conduction_states_at_300_K_per_cm3": 1.7e+21, "distance_to_the_next_conduction_band_of_its_spin_eV": 0.0, "hole_mass_mₑ": 13, "hole_masses_by_direction_mₑ": {"at 20° from the normal to the ac plane": 7.7, "at 8° from [101]": 14, "at 25° from [10−1]": 28}, "hole_density_of_states_mass_mₑ": 9.3, "effective_density_of_valence_states_at_300_K_per_cm3": 7.1e+20, "distance_to_the_next_valence_band_of_its_spin_eV": 0.03}, "structure": {"cell": {"a": 6.501, "b": 6.592, "c": 8.839, "alpha": 75.83, "beta": 87.91, "gamma": 61.54}, "sites": [["Tl", "1a", 0, 0, 0], ["Fe", "2i", 0.3282, 0.4363, 0.762], ["Au", "1f", 0.5, 0, 0.5], ["Cl", "2i", 0.0311, 0.7974, 0.6911], ["Cl", "2i", 0.2362, 0.1977, 0.661], ["Cl", "2i", 0.3375, 0.5915, 0.3125], ["Cl", "2i", 0.3523, 0.3011, 0.0174]], "relaxed_in": "r²SCAN+U+rVV10 (U = 2.5 eV on Fe)", "starting_structure": "a calculated one from the Alexandria database"}, "ground_state": {"method": "r²SCAN+U+rVV10", "program": "dft", "energy_above_hull_meV_per_atom": 71, "magnetic_order": "antiferromagnetic"}, "notes_on_the_results": {"notes": ["Electrons: 21.7 mₑ at 14° from a, 33.6 at 21° from [1−1−1] and 110 at 11° from [01−1], with a harmonic mean of 35.3. Their density-of-states mass, with all bands and valleys, is 16.3 mₑ. At the edge's own wavevector, the next band of its spin lies 0.07 eV higher. Among the states within 0.1 eV of the edge, that vertical distance falls to zero.", "The magnetic cell is twice as large as the crystal's primitive cell. That folds the bands, so the next band can be the same one, brought from another wavevector.", "The remaining notes are on the crystal's structure and ground state.", "The crystal's relaxation began in space group C2/m with 12 atoms in the primitive cell, and didn't keep that symmetry."], "on_the_method": {"known_error": "We have no test on magnets or on bands as narrow as its electrons' and holes', whose masses depend strongly on the functional and the U, and whose real carriers often hop as small polarons."}}, "run_times": {"this_property": ["r²SCAN+U+rVV10 single point with band energies, 7 runs (24 atoms, 72 k-points, spin-polarised): from 24 s (bands at 1 k-point) to 2.4 min (bands at 268 k-points) on 16 vCPUs (Intel Xeon), summing to 11 min.", "BoltzTraP2, band interpolation and Boltzmann transport (24 atoms, 30 bands, 278 irreducible k-points): 9 s on 4 vCPUs (Intel Xeon).", "Together these used 3.0 vCPU-hours."]}}